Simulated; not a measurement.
{"material": "A free film of monoclinic (P2₁/c) ZrO2 with (111) faces, 6 layers of cations thick, at its crystal's own lattice, bare, doped with 1 × (1 La for Zr and 1 interstitial H) in the cell", "series": ["A free film of ZrO2, 6 layers of cations thick, with 4 in each, at its crystal's own lattice, doped with 1 × (1 La for Zr and 1 interstitial H) in the cell. What changes is the phase and its face.", "A free film of a compound in the phase monoclinic (P2₁/c) with (111) faces, 6 layers of cations thick, at its crystal's own lattice, bare, doped with 1 × (1 La for the host's cation and 1 interstitial H) in the cell. What changes is the compound.", "A free film of monoclinic (P2₁/c) ZrO2 with (111) faces, 6 layers of cations thick, at its crystal's own lattice, bare, doped with 1 × (a dopant's neutral group) in the cell. What changes is the dopant."], "method": "Plane-wave PAW DFT in VASP 6.6.1, with static nuclei and a 600 eV cutoff, on a neutral periodic film of Zr23LaO48H with 14 Å of vacuum and a dipole correction. It was cut from the crystal's r²SCAN+rVV10 structure (indexed on a cell of 5.130, 5.234 and 5.291 Å at 90.0°, 99.1° and 90.0°), with a face of 7.328 × 7.442 Å at 115.0°. Energies are on a 1×2 k-mesh that is shifted off Γ. Levels are on a 2×2 one with Γ, which can miss a band's edge, and so are HSE06's energies, as differences from r²SCAN+rVV10's. One-shot HSE06 is HSE06's energy and levels on r²SCAN+rVV10's orbitals, without self-consistency. There is no vibrational energy, substrate or electrode. The cell has 24 cation sites, 4 in each layer, so the dopants aren't dilute. At each depth the learned potential PET-MAD, with an electrostatic term of ours, searched their sites and surroundings, from the undoped film's r²SCAN+rVV10 structure. The dopants stay in the named layers of cations, or for an anion beside them, and anything that only balances their charge may lie about a layer further. The middle is only 2 layers under a face's, so it isn't the bulk. It is both central layers, which dopants may share, so the sign of the vacuum's step there can depend on which the search took. r²SCAN+rVV10 relaxed the lowest few, with every atom free and steps from PET-MAD, and the other functionals' values are single points on the lowest that keeps the phase, or failing that the lowest. Any in which an added atom has moved well over a layer from its depth is passed over. For the solution energy the undoped film takes up 1 cation of hexagonal La2O3 and 0.5 H2O and gives off 1 cation of monoclinic ZrO2, with molecules as free ones at 0 K. By our own mark, a doped film keeps its phase if the bonds of the half of its cations that lie furthest from the dopants are, as vectors, within 0.16 Å of the undoped film's on average.", "known_errors": ["r²SCAN+rVV10's segregation energies, against 4 estimated from annealed surfaces (Y in ZrO2 and Al2O3, Ca in MgO and Mg in Al2O3): 143% off on average (our mark is 50%), and 3 are too large in size; 4 of 4 have the right sign. This missed our marks. Their trends across dopants, and the solution energies, are unchecked.", "The crystals' ionisation energies in HSE06, one-shot or self-consistent, against 9 from photoemission on oxides and GaN: 7% off on average (our mark is 10%), and 3 are too large in size; the changes between them are 71% off (mark 50%), and 24 of 27 go the right way. This missed our marks.", "A search with twice the effort, from another seed, found a lower form, by over 0.05 eV a cell, in 3 of 35 of the dopants' depths that keep their phase. The largest gain was 1.05 eV a cell, or 70% of their mean solution energy.", "In PBEsol, Quantum ESPRESSO's energies for each area differ from VASP's by 1.1% on average, in 82 of our bare films.", "On average over the 319 of our bare ZrO2 films that had both, one-shot HSE06 differs from self-consistent HSE06 by 0.2% in the energy for each area, +0.05 eV (+0.6%) in the ionisation energy and +0.12 eV (+2.4%) in the gap.", "A dopant's own empty level may be further off. One-shot gaps are wider than self-consistent ones by 10% in TiO2, 32% in CeO2, and within 5% of them in our other compounds that had both.", "A doped film often has several nearly tied forms, and which is lowest can change the vacuum's step by 1 eV, or as much as its whole size."], "thickness_at_the_crystal's_density_nm": 1.7, "segregation_energy_eV_per_La": {"about": "The film's energy with the dopants there, over that with them in its middle.", "in the top layer": {"r²SCAN+rVV10": -2.518, "r²SCAN": -2.54, "PBEsol": -2.343, "LDA": -2.407, "one-shot HSE06": -2.671, "methods_agree_on_the_sign": "yes"}, "in the second layer": {"r²SCAN+rVV10": -0.789, "r²SCAN": -0.842, "PBEsol": -0.75, "LDA": -0.748, "one-shot HSE06": -0.909, "methods_agree_on_the_sign": "yes"}}, "about_the_edges": "Against the vacuum beside each face. The film's own edges are its last filled and first empty levels, wherever in the film they lie.", "the_undoped_film's_own_edges_eV": {"r²SCAN+rVV10": {"top": {"ionisation_energy": 7.12, "electron_affinity": 2.96}, "bottom": {"ionisation_energy": 7.12, "electron_affinity": 2.96}, "gap": 4.16}, "one-shot HSE06": {"top": {"ionisation_energy": 7.86, "electron_affinity": 2.52}, "bottom": {"ionisation_energy": 7.87, "electron_affinity": 2.52}, "gap": 5.35}}, "about_the_sites": "Coordinations are Hoppe's effective ones, with their weighted bond lengths, and charges are Bader's.", "with_the_dopants": {"in the top layer": {"search": "PET-MAD relaxed 606 starts, of which 0 left the phase, and r²SCAN+rVV10 relaxed 3. Of PET-MAD's starts, 3 came from the forms that like dopants or hosts take. The others ended +0.03 and +0.13 eV from this one.", "r²SCAN+rVV10_change_in_the_bonds_far_from_them_A": 0.01, "that_change_in_each_layer_from_the_top_A": [0.27, 0.09, 0.03, 0.01, 0.0, 0.0], "solution_energy_eV_per_La": {"r²SCAN+rVV10": -1.853, "r²SCAN": -1.775, "PBEsol": -1.704, "LDA": -1.997, "one-shot HSE06": -1.804, "methods_agree_on_the_sign": "yes"}, "change_from_the_undoped_film_in_the_top's_vacuum_over_the_bottom's_eV": {"r²SCAN+rVV10": -0.97, "r²SCAN": -0.97, "PBEsol": -0.95, "LDA": -0.98}, "the_film's_own_edges_eV": {"r²SCAN+rVV10": {"top": {"ionisation_energy": 6.14, "electron_affinity": 1.94}, "bottom": {"ionisation_energy": 7.11, "electron_affinity": 2.91}, "gap": 4.2}, "one-shot HSE06": {"top": {"ionisation_energy": 6.89, "electron_affinity": 1.49}, "bottom": {"ionisation_energy": 7.86, "electron_affinity": 2.47}, "gap": 5.39}}, "r²SCAN+rVV10_sites": [{"what": "La", "depth_under_the_top_layer_A": -0.37, "coordination": 5.6, "bond_A": 2.408, "bader_charge_e": 2.19}, {"what": "H", "depth_under_the_top_layer_A": -2.03, "distances_to_those_before_A": [4.29]}]}, "in the second layer": {"search": "PET-MAD relaxed 629 starts, of which 0 left the phase, and r²SCAN+rVV10 relaxed 3. Of PET-MAD's starts, 3 came from the forms that like dopants or hosts take. The others ended +0.03 (with the H out of this depth) and +0.15 eV from this one.", "r²SCAN+rVV10_change_in_the_bonds_far_from_them_A": 0.01, "that_change_in_each_layer_from_the_top_A": [0.39, 0.33, 0.08, 0.02, 0.01, 0.0], "solution_energy_eV_per_La": {"r²SCAN+rVV10": -0.124, "r²SCAN": -0.077, "PBEsol": -0.111, "LDA": -0.339, "one-shot HSE06": -0.042, "methods_agree_on_the_sign": "yes"}, "change_from_the_undoped_film_in_the_top's_vacuum_over_the_bottom's_eV": {"r²SCAN+rVV10": 0.02, "r²SCAN": 0.02, "PBEsol": 0.02, "LDA": 0.02}, "the_film's_own_edges_eV": {"r²SCAN+rVV10": {"top": {"ionisation_energy": 6.66, "electron_affinity": 2.91}, "bottom": {"ionisation_energy": 6.63, "electron_affinity": 2.88}, "gap": 3.75}, "one-shot HSE06": {"top": {"ionisation_energy": 7.4, "electron_affinity": 2.46}, "bottom": {"ionisation_energy": 7.37, "electron_affinity": 2.44}, "gap": 4.94}}, "r²SCAN+rVV10_sites": [{"what": "La", "depth_under_the_top_layer_A": 2.72, "coordination": 7.0, "bond_A": 2.444, "bader_charge_e": 2.18}, {"what": "H", "depth_under_the_top_layer_A": 0.72, "distances_to_those_before_A": [3.71]}]}, "in the middle": {"search": "PET-MAD relaxed 662 starts, of which 1 left the phase, and r²SCAN+rVV10 relaxed 3. Of PET-MAD's starts, 3 came from the forms that like dopants or hosts take. The others ended +0.02 and +0.12 eV from this one.", "r²SCAN+rVV10_change_in_the_bonds_far_from_them_A": 0.04, "that_change_in_each_layer_from_the_top_A": [0.02, 0.05, 0.16, 0.2, 0.08, 0.03], "solution_energy_eV_per_La": {"r²SCAN+rVV10": 0.665, "r²SCAN": 0.765, "PBEsol": 0.639, "LDA": 0.409, "one-shot HSE06": 0.867, "methods_agree_on_the_sign": "yes"}, "change_from_the_undoped_film_in_the_top's_vacuum_over_the_bottom's_eV": {"r²SCAN+rVV10": -0.04, "r²SCAN": -0.04, "PBEsol": -0.03, "LDA": -0.03}, "the_film's_own_edges_eV": {"r²SCAN+rVV10": {"top": {"ionisation_energy": 7.06, "electron_affinity": 2.9}, "bottom": {"ionisation_energy": 7.1, "electron_affinity": 2.95}, "gap": 4.15}, "one-shot HSE06": {"top": {"ionisation_energy": 7.81, "electron_affinity": 2.46}, "bottom": {"ionisation_energy": 7.85, "electron_affinity": 2.5}, "gap": 5.35}}, "r²SCAN+rVV10_sites": [{"what": "La", "depth_under_the_top_layer_A": 8.52, "coordination": 6.7, "bond_A": 2.375, "bader_charge_e": 2.15}, {"what": "H", "depth_under_the_top_layer_A": 7.59, "distances_to_those_before_A": [3.99]}]}}, "r²SCAN+rVV10_structure_with_the_dopants_in_the_top_layer": {"cell_A": [[7.328, 0.0, 0.0], [-3.15, 6.743, 0.0], [0.0, 0.0, 31.4]], "fractional_positions": {"H": "0.0344 0.6069 0.7771", "O": "0.9516 0.5801 0.7522; 0.1150 0.2847 0.7461; 0.6390 0.7246 0.7390; 0.6176 0.1592 0.7346; 0.2221 0.8958 0.6996; 0.8251 0.0139 0.6892; 0.7797 0.5140 0.6813; 0.3644 0.5979 0.6776; 0.3441 0.2457 0.6557; 0.9825 0.3419 0.6486; 0.5311 0.9775 0.6424; 0.9479 0.8386 0.6370; 0.1718 0.6705 0.6035; 0.5816 0.5337 0.5997; 0.1218 0.1652 0.5900; 0.7658 0.2639 0.5825; 0.7010 0.9048 0.5660; 0.3481 0.0065 0.5601; 0.8954 0.6498 0.5515; 0.3012 0.5004 0.5466; 0.5340 0.3304 0.5129; 0.9375 0.1786 0.5071; 0.4844 0.8241 0.4996; 0.1387 0.9282 0.4919; 0.0571 0.5617 0.4770; 0.7108 0.6652 0.4688; 0.2600 0.3158 0.4612; 0.6615 0.1598 0.4555; 0.8993 0.9907 0.4226; 0.3008 0.8364 0.4173; 0.8487 0.4834 0.4084; 0.5003 0.5875 0.4007; 0.4232 0.2255 0.3859; 0.0757 0.3263 0.3777; 0.6217 0.9693 0.3713; 0.0257 0.8183 0.3653; 0.2572 0.6525 0.3314; 0.6635 0.5064 0.3255; 0.2127 0.1432 0.3184; 0.8521 0.2398 0.3120; 0.8053 0.8851 0.2952; 0.4412 0.9855 0.2905; 0.9781 0.6084 0.2755; 0.3793 0.4785 0.2742; 0.6043 0.3049 0.2394; 0.0314 0.1810 0.2336; 0.5843 0.8030 0.2313; 0.2275 0.9036 0.2229", "La": "0.4390 0.3715 0.7243", "Zr": "0.9061 0.3152 0.7144; 0.9137 0.7887 0.7064; 0.5043 0.8773 0.7048; 0.2616 0.9876 0.6255; 0.8266 0.0552 0.6207; 0.2941 0.4597 0.6201; 0.8532 0.5256 0.6148; 0.6192 0.6429 0.5346; 0.1832 0.7138 0.5325; 0.6498 0.1157 0.5263; 0.2125 0.1874 0.5247; 0.9838 0.3047 0.4436; 0.5461 0.3750 0.4414; 0.0138 0.7746 0.4365; 0.5769 0.8449 0.4341; 0.3474 0.9648 0.3546; 0.9074 0.0311 0.3511; 0.3719 0.4360 0.3454; 0.9395 0.5057 0.3419; 0.6964 0.6096 0.2633; 0.2887 0.7199 0.2609; 0.7552 0.0967 0.2549; 0.2908 0.1563 0.2530"}}, "run_times": ["a crystal's r²SCAN+rVV10 relaxation in VASP, with steps from PET-MAD (12 atoms): 274 s on 16 vCPUs (AMD EPYC).", "a search of the faces with the learned potential PET-MAD, 2 runs (72 atoms): 223 to 258 s each on 16 vCPUs (AMD EPYC, Intel Xeon).", "a film's r²SCAN+rVV10 relaxation in VASP, with steps from PET-MAD, 11 runs (72 to 73 atoms): 1,056 to 2,300 s each on 16 vCPUs (AMD EPYC, Intel Xeon).", "a search of the dopants' sites with the learned potential PET-MAD, 12 runs (73 atoms): 190 to 519 s each on 32 vCPUs (AMD EPYC, Intel Xeon).", "a search of the dopants' sites with the learned potential PET-MAD, 3 runs (73 atoms): 94 to 174 s each on 8 vCPUs (AMD EPYC).", "a film's single points in VASP, in r²SCAN+rVV10, r²SCAN, PBEsol and the LDA, with Bader's charges by critic2, 4 runs (72 to 73 atoms): 1,786 to 2,799 s each on 16 vCPUs (AMD EPYC, Intel Xeon).", "a film's one-shot HSE06 single point in VASP, after one in r²SCAN+rVV10, 4 runs (72 to 73 atoms): 1,290 to 2,286 s each on 32 vCPUs (AMD EPYC, Intel Xeon).", "a crystal's single points in VASP, in r²SCAN+rVV10, r²SCAN, PBEsol and the LDA, with Bader's charges by critic2, 2 runs (5 to 12 atoms): 186 to 274 s each on 8 vCPUs (AMD EPYC).", "a crystal's one-shot HSE06 single point in VASP, after one in r²SCAN+rVV10, 3 runs (5 to 12 atoms): 155 to 197 s each on 8 vCPUs (AMD EPYC, Intel Xeon).", "a crystal's r²SCAN+rVV10 relaxation in VASP, with steps from PET-MAD (5 atoms): 461 s on 8 vCPUs (AMD EPYC).", "a crystal's single points in VASP, in r²SCAN+rVV10, r²SCAN, PBEsol and the LDA, with Bader's charges by critic2 (12 atoms): 179 s on 16 vCPUs (AMD EPYC).", "a molecule's r²SCAN+rVV10 relaxation in VASP, and its single points in the other functionals (3 atoms): 457 s on 16 vCPUs (AMD EPYC)."]}